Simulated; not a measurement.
{"material": "amorphous SiO₂/largely crystalline HfO₂ with an oxide layer of 75% Ac and 25% Eu", "family": "dipole layers between amorphous silica and largely crystalline hafnia", "design": {"dopant": "Eu", "codopant": "Ac", "share": 75}, "added_cations_1e14_per_cm2": {"Ac": 5.44, "Eu": 1.81}, "method": "Learned potentials made this structure. NEP89 quenched the two films, and PET-MAD relaxed them, and then, with every mass set to 25 u, melted the middle of the stack at 5000 K, held it at 3200 K for 4.5 ps, cooled it to 1400 K in 9 ps and then to 100 K, and relaxed it. r²SCAN in VASP at 420 eV (PAW, Γ point, dipole correction) then relaxed it for up to 12 steps, towards 0.12 eV/Å. Atoms tagged 0 stayed where the potentials put them, and those tagged 2 moved as one body. A threshold shift is the vacuum step of a blank, which is the same stack with a layer of HfO₂, less this stack's. The learned potential is poor for open 4f shells, so it melted Y in place of Eu, and only the DFT relaxation tells the two apart. There Eu is trivalent, with its 4f electrons held in the core, so their levels are left out of the gap. Our DFT code has no PAW file of Eu, Gd or Yb with 4f in the core, so VASP calculated these cells. The undoped ones are our DFT code's.", "check_against_measurements": "This method missed its check: for six elements, differences between mean shifts were 0.32 V off, where 0.25 was allowed and predicting no change gives 0.44. That supports a large change's direction, and not its size. The other quantities are unchecked. No measured shift was compared for Ac. No measured shift was compared for Eu.", "limits": "There is no silicon channel, gate metal or fixed charge, and the layer was put at the interface by hand. The potentials have no explicit long-range electrostatics. PET-MAD's energies favour large dipoles more than r²SCAN's do, so it probably exaggerates differences between layers. The slab's free faces can set its gap. The melt's height is fixed by an assumed volume for each oxide, which the added thickness mostly repeats.", "note": "This is one small glass. Its step scatters from glass to glass by 0.6 to 1.2 V, depending on the layer, so only the mean of many is a prediction. A state's shares are of its weight inside VASP's PAW spheres, and another division would give other shares.", "zero_of_the_shifts": "The blank only adds HfO₂ to HfO₂, which should shift nothing, yet its vacuum step lies 0.26 ± 0.05 V from that of the stack with no layer, for an unknown cause. So the zero of these shifts is unsure by about that much, and those from the blank were mostly more negative than the measured ones.", "threshold_shift_of_all_cells_V": {"mean": -0.591, "standard_error": 0.068, "cells": 127, "mean_from_the_stack_with_no_layer": -0.326}, "r2SCAN": {"vacuum_step_hafnia_less_silica_eV": -0.678, "slab_gap_eV": 4.111, "highest_filled_state_shares": {"O": 0.92, "Si": 0.0, "Hf": 0.05, "Ac": 0.02, "Eu": 0.0}, "lowest_empty_state_shares": {"O": 0.14, "Si": 0.0, "Hf": 0.85, "Ac": 0.01, "Eu": 0.0}, "threshold_shift_V": -1.024, "largest_force_left_eV_per_angstrom": 1.101, "dopants": {"Ac": {"effective_coordination_number": 6.29, "oxygen_bond_angstrom": 2.586, "share_of_its_oxygens_on_Si": 0.33, "share_of_its_oxygens_on_Hf": 0.64}, "Eu": {"effective_coordination_number": 4.6, "oxygen_bond_angstrom": 2.248, "share_of_its_oxygens_on_Si": 0.56, "share_of_its_oxygens_on_Hf": 0.44}}, "Si_O_Si_bridges": 43, "oxygens_on_one_Si": 10, "O_O_bonds": 0}, "structure_from_the_learned_potentials": {"cell_angstrom": [10.5, 10.5, 30.0], "elements": "O O O O O Si Si Si Si O Si Si O O O O O O O O Si Si O O Si Si O O O O Si O O Si Si O O Si O O Si Si Si Si O Si O O O O O O Si Si O O O Si O O O O O Si O O O O O Si O O Hf O Hf Hf Hf Hf O O O O O O O O O O O Hf O O O O O O O O O O O O O O Hf Hf Hf O O O O O Hf Hf Hf O O O O O Hf Hf Hf Hf Hf Hf O Hf O Hf Hf O O O O O Hf Hf O O Hf O O O Ac O O O O O Eu O O O Ac Ac O Ac Eu Ac O O Ac O", "tags": "01101001111001001110010101100011110000111111101110000111000000000011100122111121112121122122212112121221121221212121121212212222112211112122211211111111111111111111", "positions_angstrom": [[1.5, 6.109, 8.753], [10.292, 2.193, 10.977], [0.12, 9.464, 11.887], [9.453, 1.032, 5.426], [8.246, 8.522, 11.27], [4.208, 8.184, 6.432], [9.647, 2.476, 6.221], [8.096, 6.947, 11.731], [9.618, 9.159, 10.662], [3.911, 9.284, 10.98], [8.162, 4.807, 9.604], [3.072, 6.487, 8.62], [7.533, 4.379, 8.123], [9.462, 6.547, 12.495], [8.498, 3.562, 5.808], [2.8, 2.696, 7.746], [2.226, 1.614, 10.037], [1.848, 3.55, 12.012], [5.572, 5.608, 14.616], [9.347, 2.106, 7.784], [7.524, 4.675, 6.536], [8.987, 2.78, 11.778], [7.769, 8.031, 7.865], [2.75, 1.973, 14.732], [6.704, 9.218, 7.895], [0.033, 6.645, 9.016], [7.048, 7.064, 12.988], [3.265, 4.152, 5.661], [8.193, 6.123, 6.152], [9.105, 8.671, 5.625], [1.377, 2.217, 11.29], [6.388, 10.162, 13.356], [9.241, 0.028, 9.862], [6.471, 1.118, 12.573], [9.963, 10.041, 5.938], [0.976, 9.902, 5.418], [5.645, 8.907, 6.71], [2.952, 1.328, 8.61], [5.598, 0.739, 11.21], [1.603, 0.994, 12.444], [5.576, 6.902, 13.657], [3.515, 7.671, 11.346], [1.043, 10.03, 13.061], [5.977, 9.683, 14.899], [9.692, 5.327, 9.42], [2.338, 2.895, 6.189], [7.989, 1.552, 12.265], [3.765, 6.745, 10.048], [7.513, 6.037, 10.504], [3.351, 7.867, 7.785], [0.69, 3.065, 6.057], [9.98, 10.101, 7.56], [4.397, 5.188, 6.299], [4.966, 10.23, 10.082], [5.941, 9.191, 9.342], [9.538, 3.523, 13.089], [5.934, 4.643, 6.096], [2.359, 10.478, 6.034], [3.961, 5.355, 7.868], [3.424, 9.337, 5.612], [2.252, 0.192, 7.666], [2.692, 1.472, 5.439], [4.458, 0.77, 8.874], [8.807, 7.499, 6.758], [10.143, 7.243, 7.622], [4.354, 6.725, 5.685], [10.382, 7.917, 9.976], [8.129, 3.543, 10.612], [5.531, 2.09, 13.443], [9.003, 0.622, 8.342], [7.481, 0.161, 7.912], [2.039, 7.392, 11.863], [3.923, 5.069, 24.153], [5.073, 3.318, 24.578], [8.105, 8.564, 20.523], [10.111, 10.388, 17.843], [6.19, 5.834, 16.546], [7.408, 5.184, 20.37], [10.323, 3.328, 24.582], [4.068, 2.195, 17.842], [3.761, 6.9, 20.557], [1.317, 3.606, 20.945], [2.631, 3.326, 24.528], [1.9, 7.535, 18.196], [5.393, 5.07, 22.764], [7.503, 5.529, 18.351], [4.899, 7.092, 17.33], [5.392, 8.571, 22.761], [10.319, 10.327, 24.576], [5.218, 7.482, 19.26], [7.877, 10.325, 24.527], [7.919, 8.575, 22.57], [5.394, 1.573, 22.759], [9.026, 6.552, 20.275], [2.628, 10.323, 24.524], [2.388, 9.441, 13.711], [7.143, 8.188, 18.779], [2.672, 1.578, 22.569], [7.14, 2.033, 18.736], [2.67, 8.577, 22.564], [9.796, 8.615, 16.801], [5.07, 10.322, 24.574], [5.068, 6.82, 24.576], [9.617, 8.898, 19.292], [8.895, 7.212, 18.011], [1.258, 10.328, 23.051], [5.426, 3.114, 18.905], [7.921, 5.074, 22.572], [10.319, 6.824, 24.578], [9.559, 1.344, 16.58], [7.876, 6.828, 24.527], [1.556, 10.055, 20.793], [6.511, 3.322, 23.052], [8.147, 1.729, 20.43], [1.261, 3.328, 23.053], [7.292, 10.395, 20.809], [6.574, 7.005, 20.938], [7.923, 1.577, 22.571], [9.801, 1.248, 19.392], [7.88, 3.325, 24.529], [3.277, 4.907, 20.542], [3.92, 8.571, 24.15], [9.171, 8.575, 24.155], [0.202, 5.168, 20.1], [6.507, 6.822, 23.052], [9.174, 5.074, 24.156], [2.626, 6.827, 24.52], [3.926, 1.571, 24.152], [2.029, 4.881, 18.965], [1.583, 5.558, 16.929], [6.509, 10.323, 23.052], [0.142, 8.577, 22.765], [4.021, 3.052, 20.383], [9.07, 3.846, 19.996], [1.352, 6.835, 15.351], [1.234, 6.69, 20.936], [9.174, 1.577, 24.156], [2.282, 8.3, 20.079], [0.144, 1.58, 22.765], [2.672, 5.072, 22.567], [1.256, 6.826, 23.049], [10.219, 5.66, 18.129], [0.368, 4.118, 16.129], [0.142, 5.076, 22.763], [0.409, 2.209, 14.729], [7.315, 9.601, 15.72], [6.712, 3.299, 20.903], [6.122, 3.853, 16.918], [5.356, 8.154, 14.689], [7.99, 6.661, 16.167], [4.31, 2.978, 15.805], [0.019, 10.289, 14.28], [3.221, 4.742, 16.239], [4.5, 7.029, 12.484], [8.972, 8.39, 14.621], [8.833, 3.455, 17.453], [5.246, 5.139, 19.478], [2.215, 1.547, 19.738], [3.739, 0.708, 13.383], [2.845, 8.798, 16.414], [1.531, 0.016, 17.684], [3.987, 9.051, 19.172], [1.106, 5.685, 13.07], [4.675, 0.012, 15.366]]}, "structure_after_r2SCAN": {"cell_angstrom": [10.5, 10.5, 30.0], "elements": "O O O O O Si Si Si Si O Si Si O O O O O O O O Si Si O O Si Si O O O O Si O O Si Si O O Si O O Si Si Si Si O Si O O O O O O Si Si O O O Si O O O O O Si O O O O O Si O O Hf O Hf Hf Hf Hf O O O O O O O O O O O Hf O O O O O O O O O O O O O O Hf Hf Hf O O O O O Hf Hf Hf O O O O O Hf Hf Hf Hf Hf Hf O Hf O Hf Hf O O O O O Hf Hf O O Hf O O O Ac O O O O O Eu O O O Ac Ac O Ac Eu Ac O O Ac O", "tags": "01101001111001001110010101100011110000111111101110000111000000000011100122111121112121122122212112121221121221212121121212212222112211112122211211111111111111111111", "positions_angstrom": [[1.5, 6.109, 8.753], [10.244, 2.339, 10.786], [-0.241, 9.51, 12.05], [9.453, 1.032, 5.426], [8.028, 8.567, 11.158], [4.208, 8.184, 6.432], [9.647, 2.476, 6.221], [7.885, 6.979, 11.586], [9.46, 9.178, 10.676], [3.72, 9.37, 10.79], [8.142, 4.837, 9.577], [3.072, 6.487, 8.62], [7.533, 4.379, 8.123], [9.217, 6.617, 12.399], [8.498, 3.562, 5.808], [2.8, 2.696, 7.746], [2.209, 1.626, 10.019], [1.889, 3.608, 11.904], [5.026, 5.73, 14.443], [9.347, 2.106, 7.784], [7.524, 4.675, 6.536], [8.976, 2.831, 11.715], [7.769, 8.031, 7.865], [2.619, 2.032, 14.636], [6.704, 9.218, 7.895], [0.033, 6.682, 9.038], [6.722, 6.944, 12.712], [3.265, 4.152, 5.661], [8.193, 6.123, 6.152], [9.105, 8.671, 5.625], [1.311, 2.306, 11.205], [6.54, 10.266, 13.544], [9.217, 0.07, 9.867], [6.503, 1.13, 12.592], [9.963, 10.041, 5.938], [0.976, 9.902, 5.418], [5.645, 8.907, 6.71], [2.952, 1.328, 8.61], [5.652, 0.574, 11.254], [1.36, 1.092, 12.364], [5.336, 7.029, 13.512], [3.282, 7.807, 11.216], [0.856, 10.166, 13.032], [5.869, 9.797, 15.018], [9.684, 5.357, 9.431], [2.338, 2.895, 6.189], [8.009, 1.594, 12.229], [3.769, 6.767, 10.049], [7.416, 6.094, 10.306], [3.351, 7.867, 7.785], [0.69, 3.065, 6.057], [9.98, 10.101, 7.56], [4.397, 5.188, 6.299], [4.944, 10.214, 10.059], [5.904, 9.162, 9.314], [9.608, 3.598, 12.974], [5.934, 4.643, 6.096], [2.359, 10.478, 6.034], [3.961, 5.355, 7.868], [3.424, 9.337, 5.612], [2.252, 0.192, 7.666], [2.692, 1.472, 5.439], [4.458, 0.77, 8.874], [8.807, 7.499, 6.758], [10.143, 7.243, 7.622], [4.354, 6.725, 5.685], [10.26, 7.98, 9.957], [8.052, 3.622, 10.628], [5.5, 2.159, 13.31], [9.003, 0.622, 8.342], [7.481, 0.161, 7.912], [1.771, 7.448, 11.545], [3.153, 5.671, 23.811], [4.303, 3.92, 24.236], [7.253, 9.162, 20.179], [9.194, 10.936, 17.41], [5.664, 6.442, 16.311], [6.666, 5.766, 20.062], [9.553, 3.93, 24.24], [3.286, 2.918, 17.447], [3.049, 7.472, 20.306], [0.55, 4.225, 20.615], [1.861, 3.928, 24.187], [1.218, 8.141, 18.038], [4.623, 5.671, 22.422], [6.769, 6.154, 18.095], [4.144, 7.471, 17.03], [4.622, 9.173, 22.419], [9.549, 10.929, 24.235], [4.438, 7.988, 18.929], [7.108, 10.927, 24.185], [7.15, 9.177, 22.228], [4.624, 2.174, 22.417], [8.29, 7.164, 19.958], [1.858, 10.925, 24.182], [2.258, 9.487, 13.456], [6.323, 8.703, 18.46], [1.902, 2.18, 22.227], [6.302, 2.551, 18.447], [1.9, 9.178, 22.223], [9.408, 9.059, 16.617], [4.3, 10.924, 24.232], [4.298, 7.422, 24.234], [8.722, 9.563, 18.956], [8.222, 7.824, 17.726], [0.488, 10.93, 22.709], [4.632, 3.691, 18.609], [7.151, 5.676, 22.23], [9.549, 7.426, 24.236], [8.672, 1.842, 16.138], [7.106, 7.43, 24.185], [0.797, 10.671, 20.468], [5.742, 3.924, 22.71], [7.353, 2.318, 20.087], [0.492, 3.93, 22.711], [6.474, 10.994, 20.502], [5.815, 7.576, 20.628], [7.153, 2.179, 22.229], [8.953, 1.878, 18.953], [7.11, 3.927, 24.187], [2.543, 5.491, 20.234], [3.151, 9.173, 23.808], [8.401, 9.176, 23.813], [-0.557, 5.779, 19.791], [5.738, 7.423, 22.711], [8.404, 5.676, 23.814], [1.857, 7.428, 24.178], [3.156, 2.173, 23.811], [1.375, 5.434, 18.618], [0.85, 5.964, 16.652], [5.739, 10.925, 22.71], [-0.628, 9.178, 22.423], [3.229, 3.62, 20.082], [8.311, 4.45, 19.717], [0.544, 7.237, 15.121], [0.501, 7.272, 20.622], [8.405, 2.179, 23.814], [1.603, 8.896, 19.856], [-0.626, 2.182, 22.424], [1.902, 5.673, 22.225], [0.486, 7.427, 22.707], [9.557, 6.278, 17.857], [-0.306, 4.439, 16.144], [-0.628, 5.678, 22.421], [0.248, 2.43, 14.908], [7.07, 9.836, 16.051], [5.961, 3.89, 20.586], [5.438, 4.459, 16.751], [5.572, 8.148, 14.718], [7.562, 6.99, 15.928], [3.852, 3.647, 15.363], [0.07, 10.423, 14.433], [2.176, 5.013, 15.439], [4.155, 7.458, 12.548], [8.76, 8.548, 14.392], [8.067, 3.972, 17.126], [4.501, 5.696, 19.227], [1.361, 2.187, 19.339], [3.646, 0.817, 13.251], [2.061, 9.437, 16.282], [0.607, 0.849, 17.189], [3.279, 9.615, 18.878], [0.903, 5.739, 12.952], [4.422, -0.074, 15.208]]}, "run_times": ["melt and quench of 2 cells with the learned potential PET-MAD, 64 runs (164 atoms): 3,180 to 7,196 s each on 4 vCPUs (AMD EPYC).", "r²SCAN relaxation in VASP, 128 runs (164 atoms): 1,221 to 12,076 s each on 16 vCPUs (AMD EPYC, Intel Xeon).", "HSE06 single point in VASP, 4 runs (164 atoms): 1,514 to 2,201 s each on 16 vCPUs (AMD EPYC)."]}